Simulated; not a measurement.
{"step": "SiCl4* → SiCl3* + Cl*", "covered_by": "Cl*, 10 in the cell, or 7.4 a nm²", "face": "Mo₃Si(110)", "about": "Part of a network of reactions for the thermal atomic layer deposition of Mo3Si on itself. The slab was cut from the crystal at rev-vdW-DF2's lattice (a = 4.891 Å), and is 6.7 Å thick, with its lowest 44% of atoms held and Si outermost. In rev-vdW-DF2 it had the lowest surface energy of 15 endings of 5 low-index faces that aren't polar, each in its smallest cell, at chemical potentials midway between those of the film's equilibria with its two neighbouring solids. In rev-vdW-DF2's tests of this slab with Cl, CO and an adatom, a finer k-mesh than the energies' moved an energy of adsorption by up to 0.008 eV (0.5%), a wider cell (where the site was the same) by 0.005 eV (0.3%), and more held layers by 0.05 eV (3.1%), where the percentages are of those energies' mean size.", "method": "Plane-wave PAW DFT in our DFT code. rev-vdW-DF2 made the structures and vibrations, from starts that learned potentials proposed, and r²SCAN+rVV10, optB88-vdW and RPBE are single points on those structures. optB88-vdW is close kin to rev-vdW-DF2, so their agreement shows little. RPBE has no dispersion, so it binds large fragments too weakly, to the slab and to each other. A star marks what is adsorbed. Energies are electronic, with no zero-point energy unless they say so. PET-MAD ran with D3 dispersion. The slab is Mo48Si24, with its lowest 32 atoms held, in a cell of 1.35 nm² by 25 Å, with a dipole correction. Its k-mesh is 2×2 shifted for structures and 3×3 shifted for energies, which are extrapolated from a Gaussian smearing of 0.2 eV. Each energy had a search for lower electronic states. rev-vdW-DF2's also tested for a magnet, and the other methods have spin only where it found one. In a bond or a structure the slab's atoms are marked (s) and the layer's (l), and z is from the slab's highest atom under the layer alone. Atoms count as bonded within 1.22 times the sum of their covalent radii plus 0.1 Å, and hollows of different stacking aren't told apart. Wavenumbers are with the slab held still, so by the reduced mass the stretch of a bond to one of its atoms is too low, by up to about half where that atom is much the lighter. The layer is held still too, so the stretch of a heavy atom's bond to one of its light atoms can be several times too low. The layer's copies are spectators, and whatever the equation names is added to them. Every structure has that same count, which stay whole on the slab but are arranged anew, and its energy is taken against the layer alone, as its own search arranged it, which needn't be the lowest way. What is added can squeeze the spectators into the rest of a small cell, which can cost more than on a wide face at this coverage. Only a metal atom that is added, bare or in a complex, may bond to spectators, and not if one of its ligands is their like. Any other bond to one counts as another species, and so as another step. Whether such a layer would form, or last at a process's temperature, isn't tested here. Each reactant and product is at its lowest found, in a cell of its own with the whole layer. But SiCl4* was sought by landing the free molecule, so a lower form may lie behind a barrier. A path may pass through such a form, and the values still count from the given one.", "the_layer_alone_in_rev-vdW-DF2": {"copies_by_their_bonds": {"Cl to 1 Mo and 1 Si": 6, "Cl to 1 Mo": 2, "Cl to 1 Si": 2}}, "search": "The learned potential PET-MAD began 18 scans and 40 guesses with the bonds half made, tried tops in 96 further arrangements of the spectators, and refined the lowest. DFT tried 2 of its lowest paths, and a lower one may exist. Moves between sites, of the spectators too, are taken to be faster than the step.", "known_errors": ["Against 15 barriers of small molecules on Ru, Rh, Ir and NiAl, derived from measurements (three are those of functionals that match molecular beams, one of them RPBE), the mean absolute error was 0.41 eV (46% of the mean size) in rev-vdW-DF2, 0.50 (55%) in r²SCAN+rVV10, 0.35 (39%) in optB88-vdW and 0.16 (18%) in RPBE. On average rev-vdW-DF2 put the 7 from the gas 0.56 eV (77%) too low, the 5 splittings on the surface 0.29 eV (31%) too low and the 3 recombinations 0.28 eV (22%) too high. In rev-vdW-DF2, 29 differences between them of over 0.2 eV (0.87 on average) were 58% off, and 86% had the right sign. So rev-vdW-DF2 missed our pass mark (0.2 eV and 25%, with differences under 50% off and 85% right in sign). RPBE met it. Trends between faces are barely tested. No measured case had a halogen, a precursor or a large ligand, or was on Mo or a silicide.", "That check is of clean faces. Among spectators only two values were checked, water's binding among O on Ru and CO's barrier to burning among O on Rh (with 0.44 of a layer, against the measured 0.5), and the mean absolute error was 0.18 eV (20% of the mean size) in rev-vdW-DF2, 0.33 (37%) in r²SCAN+rVV10, 0.18 (21%) in optB88-vdW and 0.27 (30%) in RPBE. These are too few for a pass.", "A lower arrangement may exist. A fragment that is no step's reactant has seldom had such a start.", "Of 161 random states and tops on covered faces, a search twice as long from another seed found one lower by over 0.1 eV for 29 (18%), by 1.12 eV at most, and only a higher one for 25. It found one for 1 of the 2 that had none.", "In 14 random cases with no spin in the narrower cells, VASP's r²SCAN+rVV10 gave the saddles' heights over their two ends within 0.008 eV of this program's on average (1.0% of their mean size), and 0.04 eV at worst."], "outcome": "The top is a saddle that was converged on DFT's forces, with a negative curvature along its mode. DFT relaxations from its two sides gave the structures before and after it. Those could stop at 0.05 eV/Å, so either may be a shelf and no true minimum.", "top_above_the_reactants_eV": {"covered": {"rev-vdW-DF2": 1.73, "r²SCAN+rVV10": 1.91, "optB88-vdW": 1.8, "RPBE": 2.87, "range": "1.14 eV, 55% of their mean size (0.18 eV without RPBE)"}, "clean": {"rev-vdW-DF2": 0.26, "r²SCAN+rVV10": 0.35, "optB88-vdW": 0.33, "RPBE": 0.62}}, "top_above_the_free_molecule_eV": {"covered": {"rev-vdW-DF2": 1.39, "r²SCAN+rVV10": 1.54, "optB88-vdW": 1.33, "RPBE": 3.06, "range": "1.73 eV, 95% of their mean size (0.21 eV without RPBE)", "signs": "agree"}, "clean": {"rev-vdW-DF2": -0.17, "r²SCAN+rVV10": -0.12, "optB88-vdW": -0.21, "RPBE": 0.92}}, "rise_of_the_top_from_the_clean_face_eV": {"rev-vdW-DF2": 1.56, "r²SCAN+rVV10": 1.66, "optB88-vdW": 1.54, "RPBE": 2.14, "range": "0.60 eV, 35% of their mean size (0.12 eV without RPBE)", "signs": "agree"}, "rates": {"about": "By transition-state theory, at kT/h over the highest in free energy of the top and the two sides, with no tunnelling, diffusion or count of equivalent paths. Where two fragments meet, a constant is per site, and is to be multiplied by both coverages. The adsorbate's atoms vibrate harmonically on a rigid slab, with imaginary modes and those under 50 cm⁻¹ raised to that, which understates the entropy of what is loosely bound. They leave out the layer's own vibrations and the entropy of its arrangements. The products apart have no energy here, so no rise to them is counted.", "°C": [200, 300, 400], "forward": {"rev-vdW-DF2_zero_point_change_to_the_top_eV": -0.02, "rev-vdW-DF2_prefactor_over_the_top_at_300_°C_per_s": "4.0e+11", "log10_rate_constant_per_s": {"rev-vdW-DF2": [-6.5, -3.4, -1.1], "r²SCAN+rVV10": [-8.5, -5.0, -2.5], "optB88-vdW": [-7.4, -4.0, -1.7], "RPBE": [-18.8, -13.4, -9.7], "range": [12.3, 10.0, 8.6], "range_without_RPBE": [2.0, 1.6, 1.4]}}, "from_the_gas": {"about": "Of an ideal gas that is trapped at every collision, and then either leaves or takes this step, on 15 sites a nm². It assumes a free way to where the path begins, which may be a ready hole in the layer, so the real chance may be orders of magnitude lower.", "collisions_per_site_and_s_at_10_Pa": [6200.0, 5600.0, 5200.0], "log10_chance_per_collision_if_the_way_in_is_free": {"rev-vdW-DF2": [-19.3, -16.5, -14.5], "r²SCAN+rVV10": [-20.9, -17.9, -15.7], "optB88-vdW": [-18.7, -16.0, -14.1], "RPBE": [-37.1, -31.2, -27.1], "range": [18.4, 15.2, 13.0], "range_without_RPBE": [2.2, 1.9, 1.6]}}}, "in_rev-vdW-DF2": {"apart": {"SiCl4*": "it lies clear of the slab"}, "along_the_path": {"before": {"eV_against_the_top_on_the_structures_mesh": -1.23, "parting_Si2–Cl3_Å": 2.06, "bonded": "no bond to the slab"}, "top": {"eV_against_the_top_on_the_structures_mesh": 0.0, "parting_Si2–Cl3_Å": 2.46, "bonded": "Cl to 1 Mo"}, "after": {"eV_against_the_top_on_the_structures_mesh": -0.19, "parting_Si2–Cl3_Å": 3.23, "bonded": "Si to 1 Si; Cl to 1 Mo"}}, "at_the_top": {"bonds_to_the_slab_Å": {"Cl3–Mo(s)": [2.43]}, "own_bonds_Å": {"Cl1–Si2": 2.06, "Si2–Cl3": 2.46, "Si2–Cl4": 2.09, "Si2–Cl5": 2.09}, "bader_charge_e": -0.39, "bader_charges_e": {"Cl1": -0.7, "Si2": 2.22, "Cl3": -0.54, "Cl4": -0.68, "Cl5": -0.69}, "work_function_eV": {"the_layer_alone": 5.65, "with_it": 6.0}, "wavenumbers_cm-1": "72i 64 68 75 79 92 139 156 169 195 229 278 416 474 526", "to_the_nearest_spectators_Å": ["Cl1–Cl(l) 3.13", "Cl4–Cl(l) 3.20", "Cl4–Cl(l) 3.20"], "structure_Å": "Cl1 0.00 0.00 3.76; Si2 0.63 1.80 2.97; Cl3 -1.42 2.44 1.76; Cl4 2.67 1.91 3.37; Cl5 -0.03 3.18 4.40; Mo(s) -1.33 2.19 -0.65; Cl(l) -0.10 -2.09 1.43; Cl(l) 4.16 4.02 1.48; Cl(l) 2.97 -0.77 1.64"}}, "notes": ["On the clean face, the reactants are still whole on both sides of the saddle, so it only changes how they're bound.", "In RPBE the reactant lies above the free molecule at this structure, so barriers and rates from that state mean little there."], "run_times": ["a search for a fragment's layers with the learned potential PET-MAD (92 atoms): 3,029 s on 16 vCPUs (AMD EPYC).", "anneals by molecular dynamics, and relaxations with a learned potential, and not DFT (82 atoms): 42 s on one shared H100.", "relaxations with a learned potential, and not DFT (82 atoms): 2 s on one shared H100.", "rev-vdW-DF2 relaxation of a slab in our DFT code, 5 runs (82 atoms): 70 to 89 s each on 16 vCPUs (AMD EPYC).", "rev-vdW-DF2 single point on a slab in our DFT code, with a search for lower electronic states, 4 runs (82 to 87 atoms): 22 to 393 s each on 16 vCPUs (AMD EPYC).", "a search for a fragment's poses with the learned potential PET-MAD (77 atoms): 465 s on 16 vCPUs (AMD EPYC).", "a search for a step's saddles with the learned potential PET-MAD, 2 runs (77 to 87 atoms): 1,714 to 2,841 s each on 16 vCPUs (AMD EPYC, Intel Xeon).", "a search for a fragment's poses among spectators with the learned potential PET-MAD (87 atoms): 343 s on 16 vCPUs (AMD EPYC).", "rev-vdW-DF2 search for a saddle and its ends in our DFT code, with the learned potential PET-MAD choosing the steps (87 atoms): 1,109 s on 16 vCPUs (Intel Xeon).", "r²SCAN+rVV10 single point on a slab in our DFT code, with a search for lower electronic states, 2 runs (82 to 87 atoms): 159 to 185 s each on 16 vCPUs (AMD EPYC).", "optB88-vdW single point on a slab in our DFT code, with a search for lower electronic states, 2 runs (82 to 87 atoms): 49 to 59 s each on 16 vCPUs (AMD EPYC).", "RPBE single point on a slab in our DFT code, with a search for lower electronic states, 2 runs (82 to 87 atoms): 40 to 44 s each on 16 vCPUs (AMD EPYC).", "rev-vdW-DF2 force constants of an adsorbate by finite differences in our DFT code (87 atoms): 449 s on 16 vCPUs (AMD EPYC)."]}